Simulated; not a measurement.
{"formula": "Ba4Sn3O10", "space_group": "I4/mmm", "property": "point defect", "of": {"defect": "N on O's site", "site": ["O", "4c", 0, 0.5, 0]}, "method": {"name": "r²SCAN supercell at one k-point, searched from several starting structures in PBEsol, corrected for its size, and set against HSE06's band edges", "program": "VASP 6.6.1, with our DFT code for the band edges and the permittivity, and pydefect 0.10.1 for the correction", "known_error": "Twenty-four acceptors' levels were 0.26 eV from measured ones on average, and mostly too deep; formation energies were 0.5 eV off for Schottky and Frenkel pairs, nearly all in halides, and a like calculation of neutral oxygen vacancies was 0.8 eV off."}, "notes": ["N₂ and O₂ are taken as no richer than at 1000 K and 1 bar, and all else is at 0 K.", "Each charge's spin was chosen at a k-point that splits degenerate levels, and in PBEsol unless another came close there, so a higher one may be the true one. Only the nearest neighbours are listed, so longer bonds may be left out. HSE06 often makes so wide a gap too narrow, by a few tenths of an eV or, in the widest, by over 2 eV, so levels may lie further from one edge or both than is given, and one just inside the true gap may be missed. The edges' error also passes into the formation energies of charged states, and of those with a shallow or localised carrier.", "The remaining notes are on the crystal's structure and ground state.", "The gap of an oxide of Zn, Cd, In or tetravalent Sn in r²SCAN is often half the real one."], "structure": {"cell": {"a": 4.143, "c": 29.83}, "sites": [["Ba", "4e", 0, 0, 0.2969], ["Ba", "4e", 0, 0, 0.4313], ["Sn", "2a", 0, 0, 0], ["Sn", "4e", 0, 0, 0.1387], ["O", "4c", 0, 0.5, 0], ["O", "4e", 0, 0, 0.0692], ["O", "4e", 0, 0, 0.2078], ["O", "8g", 0, 0.5, 0.1379]], "relaxed_in": "r²SCAN", "starting_structure": "a calculated one from the Alexandria database"}, "values": {"host_band_gap_eV": 3.13, "stable_charges": [1, 0, -1], "transition_levels": [{"charges": "+1/0", "above_valence_band_eV": 1.32, "below_conduction_band_eV": 1.8}, {"charges": "0/-1", "above_valence_band_eV": 2.31, "below_conduction_band_eV": 0.82}], "formation_energy_with_fermi_level_at_valence_band_top_eV": {"+1": 1.58, "0": 2.9, "-1": 5.21}, "formation_energy_with_fermi_level_in_mid_gap_eV": 2.9, "growth_for_these_energies": {"favours_the_defect": "most", "chemical_potentials_from_elements_at_0_K_eV": {"N": -1.03, "O": -3.16}, "in_equilibrium_with": ["N₂ gas at 1000 K and 1 bar", "elemental Sn", "solid Ba₃Sn₂O₇ from the Materials Project"]}, "unpaired_electrons": {"+1": 2, "0": 1, "-1": 0}, "capture_of_a_carrier": {"charge_before": -1, "captures": "hole", "zero_phonon_line_eV": 2.31, "relaxation_energy_eV": 0.86, "mean_phonon_energy_meV": 47, "huang_rhys_factor": 18.3, "classical_barrier_to_nonradiative_capture_eV": 0.6, "emission_peak_if_radiative_eV": 1.44, "emission_width_at_300_K_eV": 0.56}}, "ground_state": {"method": "r²SCAN", "program": "our DFT code", "energy_above_hull_meV_per_atom": 0, "magnetic_order": "none"}, "notes_on_the_results": {"notes": ["Charges from +1 to −1 were calculated, in a supercell of 85 atoms whose images lie 9.3 Å apart. There, at one mean-value k-point, away from Γ, VASP relaxed ten defect structures with PBEsol, and then, with r²SCAN, the best at each charge that the defect held. A relaxation stops, often at its first step in the second functional, once it is predicted to gain under 4 meV more in the first or 8 meV in the second, and that gain is counted. One that runs out of steps may have up to 50 meV left. The size correction (after Kumagai and Oba) uses a static permittivity of 14.9 to 18.6 by axis. Of three sites it is on the one that is lowest at a charge of −1, by 0.06 and 0.31 eV in PBEsol. Its other charges were started only there, and on another site its levels may differ. Of the four sites that O has, only three were calculated.", "Aligned by the mean electrostatic potential, HSE06's valence-band top lies 0.82 eV below r²SCAN's, and its conduction-band bottom 0.14 eV above r²SCAN's, whose gap is 2.17 eV with the supercell's settings. These values leave out spin–orbit coupling, which hardly changes the ground state's gap. Unless it is said below, a deep level stays put while those edges move, so its depth changes by that edge's shift.", "At a charge of −1, it has 2 Sn at 2.02 Å and 4 Ba at 2.88 Å, where O had 2 Sn at 2.07 Å and 4 Ba at 2.91 Å. At a charge of 0, with one unpaired electron and 76% of the atoms' spin on one N, it has 2 Sn at 2.10 Å and 4 Ba at 2.94 Å, where O had 2 Sn at 2.07 Å and 4 Ba at 2.91 Å. At a charge of +1, with two unpaired electrons and 71% of the atoms' spin on one N, it has 2 Sn at 2.18 Å and 4 Ba at 2.99 Å, where O had 2 Sn at 2.07 Å and 4 Ba at 2.91 Å.", "At a charge of −1 the defect can capture a hole from the valence-band top, which frees 2.31 eV. The atoms then move, by 2.4 amu^½ Å in mass-weighted distance, and give 0.86 eV to phonons, so the emission peaks at 1.44 eV. Of that relaxation, 0.29 eV is the correction for the cell's size, mostly for the ions' polarisation beyond it. The motion and its forces are only those within the cell. By the forces that set off that motion, the phonons' mean energy is 47 meV, and so the Huang–Rhys factor is 18. That makes the band 0.48 eV wide at half its height in the cold, and 0.56 eV at 300 K. The two states' parabolas cross 0.60 eV up, which is the classical barrier to capture without light. Any error in HSE06's gap passes into these energies. Stiff modes rule the phonons' mean energy, so the Huang–Rhys factor is a lower bound. The hole is taken from its band's edge, though by this method it first traps itself in this crystal, by 0.38 eV, which would lower the zero-phonon line by as much. In our tests in GaN, this method's emission peaks were 0.15 to 0.9 eV too low."]}, "run_times": {"this_property": ["Our DFT code, r²SCAN single point (17 atoms, 49 k-points): 8 s on 4 vCPUs (AMD EPYC).", "Our DFT code, HSE06 single point with band energies (17 atoms, 49 k-points, bands at 2 k-points): 71 s on 16 vCPUs (AMD EPYC).", "Our DFT code, r²SCAN single point with band energies (17 atoms, 81 k-points, bands at 4 k-points): 13 s on 4 vCPUs (AMD EPYC).", "Our DFT code, r²SCAN DFPT Γ-point phonons, permittivity and Born charges with their ground state (17 atoms, 81 k-points, further k-points of its own for the field's response): 46 s on 16 vCPUs (AMD EPYC).", "pydefect, finite-size charge corrections, 11 runs: 2 to 3 s each on 4 vCPUs (AMD EPYC), summing to 27 s.", "Its runs, timed or not, include those on the perfect crystal, and any on an element, but not those behind its hull of competing phases."]}}